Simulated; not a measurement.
{"material": "ZrO2 with La on 6.25% of the cation sites, Ge on 3.12% of the cation sites and compensating vacancies on 1.56% of the O sites, stress-free", "wanted": "its permittivity, stiffness and piezoelectric constants", "series": ["Fluorite oxides with 2 La on cation sites, 1 Ge on cation sites and 1 anion vacancy, in a cell of 32 formula units, stress-free: the host changes", "ZrO2 with 2 X on cation sites, 1 Ge on cation sites and 1 anion vacancy, in a cell of 32 formula units, stress-free: the element X changes", "ZrO2 with 2 La on cation sites, 1 X on cation sites and 1 anion vacancy, in a cell of 32 formula units, stress-free: the element X changes", "ZrO2 with 2n La on cation sites, n Ge on cation sites and n anion vacancies, in a cell of 32 formula units, stress-free: the number n changes"], "method": "Plane-wave PAW DFT in our DFT code, at 0 K, in a neutral periodic cell of 32 formula units, Zr29La2GeO63, with a smooth cutoff centred at 570 eV (510 in HSE06). Structures were searched with the learned potential PET-MAD, and relaxed on the forces of r²SCAN+rVV10. The cations are in one fixed quasi-random arrangement. Vacancies and guest anions are on the lowest sites that a search of each stress-free phase found. The search for the tetragonal phase leans against forms in which Hf and Zr lose their eighth bond, so such a form can lie lower. The cell's edges are relaxed and its angles held, but for the monoclinic one. Values in r²SCAN, PBEsol, LDA and HSE06 are each relaxed again in that functional, on its own lattice. Gaps are between the last filled and the first empty level on four k-points that include Γ, after a search for lower electronic states. Optical permittivities and Born charges are by perturbation theory, on k-points that our DFT code refines. The ions' harmonic response, the stiffness and the Berry phases are by finite differences on the k-point (¼, ¼, ¼), and in HSE06 on those four points.", "definitions": "Permittivities are relative and at fixed strain, stiffnesses are at fixed field, and piezoelectric constants are the proper ones. All are those of one domain, with no part from moving walls, hopping defects or a change of phase. Axes 1, 2 and 3 are x, y and z, which lie along or near each cell's a, b and c. In the polar phase a is the long axis, and c points along the polarisation as counted from the fluorite structure. The tetragonal phase has a cell like the fluorite's, and its fourfold axis is that of its largest shift, which is usually a. d33f is along c, with the plane across it clamped. A mean is a third of the trace. The effective polar frequency is that at which one vibration with all the Born charges' strength would give the ions' part of the permittivity. The shifts are means along axis 3, for a field or a strain along it, and linearity is tested only there. Coordinations are Hoppe's effective ones.", "known_errors": ["Mean errors of r²SCAN+rVV10 against measurements at room temperature, with marks that were set beforehand: monoclinic and polar fluorites' static permittivity, 17% on 4 values (mark 25%); bulk yttria-stabilised zirconia's static permittivity, 21% on 4 values (mark 20%) and 44% on 1 change with doping, which misses; doped tetragonal and cubic films' static permittivity, 41% on 6 values (mark 25%), which misses; yttria-stabilised zirconia's optical permittivity, 9% on 1 value (mark 10%).", "For HfO2 and its alloys alone, the sizes were off by these amounts: static permittivity −31 to +145% (8 values).", "For ZrO2 and its alloys alone, the sizes were off by these amounts: static permittivity −11 to +27% (6 values); optical permittivity +9% (1 value).", "Laboratories differ by up to about half on these permittivities. Stiffnesses, piezoelectric constants, strained films and uncompensated vacancies weren't checked against measurements.", "Against denser k-meshes, in one or two doped cells, the semilocal permittivities, stiffnesses and e33 moved by 0.2% at most, and the shears' e by under 2%, but the one k-point splits tetragonal HfO2's two equal principal values by up to 6%.", "In 16 polar cells VASP, along our DFT code's patterns of shifts, differed on average by 2.9% in the ions' part of ε33, 3.7% in e33 and 0.6% in C33.", "In 3 doped hafnias, the standard deviation between two or three quasi-random arrangements was 0 to 2% in the monoclinic phase's mean static permittivity, 1 to 5% in the polar one's, 18 to 39% in the tetragonal one's and 7 to 43% in e33.", "In 5 doped zirconias, the standard deviation between two or three quasi-random arrangements was 0 to 1% in the monoclinic phase's mean static permittivity, 1 to 10% in the polar one's, 2 to 7% in the tetragonal one's and 3 to 32% in e33."], "doubts": ["Some of these results are doubtful; see the notes after them."], "phases": {"polar orthorhombic (Pca2₁)": {"mean_static_permittivity": {"r²SCAN+rVV10": 28.4, "r²SCAN": 29.3, "PBEsol": 29.9, "LDA": 29.8, "HSE06": 28.5}, "static_permittivity_11_22_33": {"r²SCAN+rVV10": [23.8, 28.6, 32.8], "r²SCAN": [24.7, 29.8, 33.3], "PBEsol": [25.6, 30.6, 33.6], "LDA": [24.5, 29.0, 35.8], "HSE06": [24.9, 28.6, 32.1]}, "mean_optical_permittivity": {"r²SCAN+rVV10": 4.97, "r²SCAN": 4.94, "PBEsol": 5.42, "LDA": 5.41, "HSE06": 4.6}, "e33_C_per_m2": {"r²SCAN+rVV10": -1.12, "r²SCAN": -0.98, "PBEsol": -1.06, "LDA": -1.27, "HSE06": -1.06}, "e31_C_per_m2": {"r²SCAN+rVV10": -1.0, "r²SCAN": -1.25, "PBEsol": -0.93, "LDA": -0.38, "HSE06": -1.42}, "e32_C_per_m2": {"r²SCAN+rVV10": -1.36, "r²SCAN": -1.41, "PBEsol": -1.27, "LDA": -1.15, "HSE06": -1.48}, "e15_C_per_m2": {"r²SCAN+rVV10": 0.22, "r²SCAN": 0.21, "PBEsol": 0.25, "LDA": 0.35, "HSE06": 0.31}, "e24_C_per_m2": {"r²SCAN+rVV10": 0.64, "r²SCAN": 0.6, "PBEsol": 0.62, "LDA": 0.67, "HSE06": 0.5}, "d33_pm_per_V": {"r²SCAN+rVV10": -1.7, "r²SCAN": -1.1, "PBEsol": -1.8, "LDA": -2.8, "HSE06": -2.1}, "d31_pm_per_V": {"r²SCAN+rVV10": -1.3, "r²SCAN": -2.5, "PBEsol": -1.1, "LDA": 1.0, "HSE06": -3.2}, "d32_pm_per_V": {"r²SCAN+rVV10": -2.9, "r²SCAN": -3.2, "PBEsol": -2.9, "LDA": -2.7, "HSE06": -4.3}, "d15_pm_per_V": {"r²SCAN+rVV10": 5.3, "r²SCAN": 7.2, "PBEsol": 7.1, "LDA": 7.5, "HSE06": 19.4}, "d24_pm_per_V": {"r²SCAN+rVV10": 10.2, "r²SCAN": 10.7, "PBEsol": 11.3, "LDA": 11.3, "HSE06": 12.7}, "d33f_pm_per_V": {"r²SCAN+rVV10": -3.01, "r²SCAN": -2.73, "PBEsol": -3.02, "LDA": -3.45, "HSE06": -3.31}, "C11_C22_C33_GPa": {"r²SCAN+rVV10": [330, 370, 372], "r²SCAN": [313, 364, 367], "PBEsol": [319, 358, 359], "LDA": [345, 381, 381], "HSE06": [308, 370, 373]}, "C23_C13_C12_GPa": {"r²SCAN+rVV10": [131, 116, 133], "r²SCAN": [127, 107, 124], "PBEsol": [128, 114, 130], "LDA": [139, 128, 146], "HSE06": [124, 101, 119]}, "C44_C55_C66_GPa": {"r²SCAN+rVV10": [66, 59, 90], "r²SCAN": [60, 54, 83], "PBEsol": [59, 54, 83], "LDA": [62, 58, 92], "HSE06": [52, 50, 75]}, "Hill_bulk_and_shear_moduli_GPa": {"r²SCAN+rVV10": [202, 85], "r²SCAN": [193, 80], "PBEsol": [196, 79], "LDA": [212, 84], "HSE06": [186, 72]}, "gap_eV": {"r²SCAN+rVV10": 4.19, "r²SCAN": 4.21, "PBEsol": 3.69, "LDA": 3.68, "HSE06": 5.38}, "lattice_constants_A": {"r²SCAN+rVV10": [5.283, 5.104, 5.133], "r²SCAN": [5.3, 5.116, 5.146], "PBEsol": [5.266, 5.093, 5.122], "LDA": [5.217, 5.057, 5.083], "HSE06": [5.283, 5.101, 5.131]}, "what_explains_them_in_r²SCAN+rVV10": {"volume_per_cation_site_A3": 34.6, "density_g_per_cm3": 6.004, "by_element": {"La": {"coordination": 7.1, "bond_A": 2.396, "bader_charge_e": 2.15, "mean_born_charge_e": 4.33, "shift_against_O_pm_per_MV_per_cm": 1.27, "shift_against_O_pm_per_percent_of_strain": -1.37}, "Zr": {"coordination": 6.5, "bond_A": 2.142, "bader_charge_e": 2.69, "mean_born_charge_e": 5.35, "shift_against_O_pm_per_MV_per_cm": 1.27, "shift_against_O_pm_per_percent_of_strain": -0.88}, "Ge": {"coordination": 4.0, "bond_A": 1.804, "bader_charge_e": 2.47, "mean_born_charge_e": 3.93, "shift_against_O_pm_per_MV_per_cm": 0.45, "shift_against_O_pm_per_percent_of_strain": -0.56}, "O": {"coordination": 3.2, "bond_A": 2.126, "bader_charge_e": -1.34, "mean_born_charge_e": -2.66}}, "largest_shear_stress_that_the_held_shape_leaves_GPa": 0.7, "anions'_mean_polar_shift_A": 0.232, "vacancies'_and_guest_anions'_sites": [{"what": "anion vacancy", "bonded_sites": ["Ge", "Zr", "Zr"], "nearest_dopant_A": 2.1}], "effective_polar_frequency_per_cm": 275, "ions'_part_of_the_permittivity_33": {"linear": 27.9, "between fields of ±1 MV/cm": 28.1}, "with_the_ions_clamped": {"e33_C_per_m2": 0.56, "C33_GPa": 420}, "ions'_part_of_e33_C_per_m2": {"linear": -1.68, "between strains of ±0.5%": -1.7}}}, "tetragonal (P4₂/nmc)": {"mean_static_permittivity": {"r²SCAN+rVV10": 36.7, "r²SCAN": 38.8, "PBEsol": 39.0, "LDA": 35.0, "HSE06": 37.1}, "static_permittivity's_principal_values": {"r²SCAN+rVV10": [23.2, 40.4, 46.3], "r²SCAN": [22.9, 42.7, 50.7], "PBEsol": [24.8, 43.0, 49.1], "LDA": [24.8, 38.7, 41.4], "HSE06": [23.0, 40.1, 48.3]}, "mean_optical_permittivity": {"r²SCAN+rVV10": 5.01, "r²SCAN": 4.99, "PBEsol": 5.48, "LDA": 5.47, "HSE06": 4.65}, "Hill_bulk_and_shear_moduli_GPa": {"r²SCAN+rVV10": [195, 60]}, "gap_eV": {"r²SCAN+rVV10": 4.38, "r²SCAN": 4.39, "PBEsol": 3.91, "LDA": 3.93, "HSE06": 5.55}, "lattice_constants_A": {"r²SCAN+rVV10": [5.128, 5.203, 5.121], "r²SCAN": [5.139, 5.228, 5.131], "PBEsol": [5.115, 5.183, 5.108], "LDA": [5.076, 5.126, 5.071], "HSE06": [5.125, 5.205, 5.114]}, "share_of_Hf_and_Zr_with_eight_bonds_of_those_that_vacancies_allow": {"r²SCAN+rVV10": 0.83, "r²SCAN": 0.79, "PBEsol": 0.87, "LDA": 0.91, "HSE06": 0.79}, "what_explains_them_in_r²SCAN+rVV10": {"volume_per_cation_site_A3": 34.16, "density_g_per_cm3": 6.083, "by_element": {"La": {"coordination": 7.8, "bond_A": 2.43, "bader_charge_e": 2.16, "mean_born_charge_e": 4.26, "shift_against_O_pm_per_MV_per_cm": 1.12}, "Zr": {"coordination": 6.6, "bond_A": 2.15, "bader_charge_e": 2.69, "mean_born_charge_e": 5.4, "shift_against_O_pm_per_MV_per_cm": 1.7}, "Ge": {"coordination": 4.0, "bond_A": 1.784, "bader_charge_e": 2.48, "mean_born_charge_e": 3.83, "shift_against_O_pm_per_MV_per_cm": 1.2}, "O": {"coordination": 3.2, "bond_A": 2.137, "bader_charge_e": -1.35, "mean_born_charge_e": -2.68}}, "largest_shear_stress_that_the_held_shape_leaves_GPa": 0.9, "anions'_mean_tetragonal_shift_along_a_b_c_A": [0.1, 0.24, 0.08], "vacancies'_and_guest_anions'_sites": [{"what": "anion vacancy", "bonded_sites": ["Zr", "Zr", "Zr", "Zr"], "nearest_dopant_A": 4.3}], "effective_polar_frequency_per_cm": 238, "ions'_part_of_the_permittivity_33": {"linear": 40.6, "between fields of ±1 MV/cm": 40.7}}}, "monoclinic (P2₁/c)": {"mean_static_permittivity": {"r²SCAN+rVV10": 20.6, "r²SCAN": 21.8, "PBEsol": 21.4, "LDA": 20.0, "HSE06": 20.8}, "static_permittivity's_principal_values": {"r²SCAN+rVV10": [17.0, 21.5, 23.3], "r²SCAN": [18.2, 22.0, 25.3], "PBEsol": [17.8, 22.1, 24.2], "LDA": [16.6, 20.8, 22.5], "HSE06": [17.6, 21.1, 23.7]}, "mean_optical_permittivity": {"r²SCAN+rVV10": 4.8, "r²SCAN": 4.75, "PBEsol": 5.21, "LDA": 5.21, "HSE06": 4.43}, "Hill_bulk_and_shear_moduli_GPa": {"r²SCAN+rVV10": [153, 80]}, "gap_eV": {"r²SCAN+rVV10": 4.13, "r²SCAN": 4.16, "PBEsol": 3.52, "LDA": 3.53, "HSE06": 5.33}, "lattice_constants_A": {"r²SCAN+rVV10": [5.32, 5.181, 5.251], "r²SCAN": [5.377, 5.205, 5.234], "PBEsol": [5.325, 5.178, 5.232], "LDA": [5.263, 5.135, 5.202], "HSE06": [5.362, 5.198, 5.216]}, "what_explains_them_in_r²SCAN+rVV10": {"angles_deg": [90.0, 90.0, 98.8], "volume_per_cation_site_A3": 35.76, "density_g_per_cm3": 5.811, "by_element": {"La": {"coordination": 6.6, "bond_A": 2.372, "bader_charge_e": 2.15, "mean_born_charge_e": 4.3, "shift_against_O_pm_per_MV_per_cm": 0.65}, "Zr": {"coordination": 6.6, "bond_A": 2.14, "bader_charge_e": 2.68, "mean_born_charge_e": 5.27, "shift_against_O_pm_per_MV_per_cm": 0.64}, "Ge": {"coordination": 4.4, "bond_A": 1.843, "bader_charge_e": 2.46, "mean_born_charge_e": 4.02, "shift_against_O_pm_per_MV_per_cm": 0.57}, "O": {"coordination": 3.2, "bond_A": 2.131, "bader_charge_e": -1.34, "mean_born_charge_e": -2.63}}, "largest_shear_stress_that_the_held_shape_leaves_GPa": 2.1, "vacancies'_and_guest_anions'_sites": [{"what": "anion vacancy", "bonded_sites": ["Ge", "Zr", "Zr"], "nearest_dopant_A": 2.1}], "effective_polar_frequency_per_cm": 329, "ions'_part_of_the_permittivity_33": {"linear": 16.5, "between fields of ±1 MV/cm": 16.6}}}}, "changes": {"from": "ZrO2, stress-free", "the polar phase's mean static permittivity": {"r²SCAN+rVV10": 3.4, "r²SCAN": 3.5, "PBEsol": 3.5, "LDA": 5.3, "HSE06": 3.7, "methods_agree_on_the_sign": "yes"}, "the polar phase's e33, in C/m²": {"r²SCAN+rVV10": 0.54, "r²SCAN": 0.5, "PBEsol": 0.5, "LDA": 0.51, "HSE06": 0.35, "methods_agree_on_the_sign": "yes"}, "the polar phase's d33 with its plane clamped, in pm/V": {"r²SCAN+rVV10": 1.42, "r²SCAN": 1.17, "PBEsol": 1.27, "LDA": 1.31, "HSE06": 0.25, "methods_agree_on_the_sign": "yes"}, "the tetragonal phase's mean static permittivity": {"r²SCAN+rVV10": -12.0, "r²SCAN": -18.0, "PBEsol": -12.5, "LDA": -5.2, "HSE06": -15.2, "methods_agree_on_the_sign": "yes"}, "the monoclinic phase's mean static permittivity": {"r²SCAN+rVV10": 0.8, "r²SCAN": 1.7, "PBEsol": 0.8, "LDA": 0.5, "HSE06": 1.6, "methods_agree_on_the_sign": "yes"}}, "r²SCAN+rVV10_structure_of_the_polar_phase": {"cell_A": [[10.565, 0.0, 0.0], [0.0, 10.208, 0.0], [0.0, 0.0, 10.267]], "fractional_positions": {"La": "0.9975 0.9936 0.9910; 0.4920 0.4997 0.5020", "Zr": "0.9840 0.9956 0.4947; 0.0118 0.7548 0.7300; 0.0129 0.7566 0.2535; 0.9971 0.4921 0.0023; 0.9845 0.4878 0.4996; 0.0105 0.2569 0.7391; 0.0166 0.2603 0.2521; 0.7620 0.9903 0.7494; 0.7658 0.9939 0.2464; 0.7377 0.7538 0.0053; 0.7342 0.7695 0.5022; 0.7646 0.4911 0.2468; 0.7306 0.2604 0.9952; 0.7387 0.2559 0.4989; 0.4868 0.9905 0.0034; 0.4852 0.9976 0.5024; 0.5132 0.7574 0.7561; 0.5171 0.7599 0.2511; 0.4839 0.4910 0.0016; 0.5077 0.2538 0.7536; 0.5172 0.2553 0.2503; 0.2661 0.9841 0.7521; 0.2653 0.9941 0.2541; 0.2399 0.7562 0.0087; 0.2339 0.7589 0.4962; 0.2555 0.4871 0.7552; 0.2650 0.4907 0.2503; 0.2355 0.2529 0.0038; 0.2374 0.2577 0.5027", "Ge": "0.7508 0.5006 0.7476", "O": "0.8630 0.8335 0.8591; 0.8815 0.8628 0.6164; 0.8651 0.8609 0.3723; 0.8767 0.8457 0.1277; 0.8455 0.5992 0.6380; 0.9230 0.5972 0.3353; 0.8273 0.5907 0.0724; 0.8518 0.4071 0.8563; 0.8914 0.3442 0.6066; 0.8651 0.3609 0.3670; 0.8896 0.3542 0.1138; 0.9129 0.1068 0.8106; 0.8149 0.0891 0.5675; 0.9312 0.0961 0.3240; 0.8102 0.0998 0.0784; 0.6179 0.8821 0.8766; 0.6319 0.9083 0.6242; 0.6167 0.8877 0.3796; 0.6334 0.8927 0.1260; 0.6758 0.6279 0.8393; 0.5925 0.6716 0.5973; 0.6758 0.6466 0.3428; 0.5738 0.6535 0.0824; 0.5944 0.3758 0.8836; 0.6555 0.3964 0.6460; 0.6251 0.3815 0.3675; 0.6375 0.3923 0.1229; 0.6739 0.1505 0.8261; 0.5644 0.1727 0.5705; 0.6791 0.1487 0.3280; 0.5682 0.1578 0.0748; 0.3680 0.8569 0.8804; 0.3890 0.8572 0.6277; 0.3653 0.8599 0.3773; 0.3887 0.8526 0.1257; 0.4149 0.5998 0.8306; 0.3048 0.6065 0.5967; 0.4216 0.6000 0.3072; 0.3133 0.5857 0.0673; 0.3535 0.3592 0.8775; 0.3708 0.3502 0.6354; 0.3609 0.3510 0.3697; 0.3869 0.3555 0.1243; 0.4274 0.0906 0.8281; 0.3195 0.0892 0.5767; 0.4334 0.0902 0.3242; 0.3223 0.0870 0.0772; 0.1315 0.8561 0.8607; 0.1308 0.8898 0.6224; 0.1129 0.8930 0.3738; 0.1473 0.8803 0.1326; 0.1032 0.6037 0.8304; 0.0637 0.6621 0.5588; 0.1788 0.6546 0.3258; 0.0689 0.6569 0.0809; 0.1034 0.3640 0.8812; 0.1309 0.3949 0.6251; 0.1151 0.3923 0.3772; 0.1353 0.4000 0.1242; 0.1701 0.1321 0.8389; 0.0741 0.1533 0.5773; 0.1814 0.1537 0.3339; 0.0846 0.1641 0.0963"}}, "notes_on_the_results": {"doubts": ["In HSE06 the polar cell lies 26% of the way from the pure phase to the tetragonal phase, so its piezoelectric constants can be far from an undistorted one's.", "The polar phase's softest strain has a modulus of 53 GPa in r²SCAN+rVV10, 45 GPa in r²SCAN, 47 GPa in PBEsol, 52 GPa in LDA and 29 GPa in HSE06, so the constants d that involve it are uncertain.", "In r²SCAN and HSE06 the tetragonal cell has distorted with the cell's own period, and only 79% of the Hf and Zr that could have eight bonds keep them. That can halve its permittivity."]}, "run_times": ["one phase's search with PET-MAD, and its r²SCAN+rVV10 relaxations in our DFT code, 6 runs (95 atoms): 478 to 1,723 s each on 8 vCPUs (AMD EPYC).", "r²SCAN+rVV10 relaxations and responses to fields and strains, for 3 phases, in our DFT code (95 atoms): 2,635 s on 16 vCPUs (AMD EPYC).", "the phases relaxed again in r²SCAN, in our DFT code, with steps from PET-MAD (95 atoms): 199 s on 8 vCPUs (Intel Xeon).", "r²SCAN relaxations and responses to fields and strains, for 3 phases, in our DFT code (95 atoms): 4,112 s on 16 vCPUs (Intel Xeon).", "the phases relaxed again in PBEsol, in our DFT code, with steps from PET-MAD (95 atoms): 351 s on 8 vCPUs (Intel Xeon).", "PBEsol relaxations and responses to fields and strains, for 3 phases, in our DFT code (95 atoms): 1,236 s on 16 vCPUs (Intel Xeon).", "the phases relaxed again in LDA, in our DFT code, with steps from PET-MAD (95 atoms): 149 s on 8 vCPUs (AMD EPYC).", "LDA relaxations and responses to fields and strains, for 3 phases, in our DFT code (95 atoms): 1,901 s on 16 vCPUs (Intel Xeon).", "HSE06 relaxations and responses to fields and strains, for 3 phases, in our DFT code (95 atoms): 17,436 s on 16 vCPUs (AMD EPYC)."]}